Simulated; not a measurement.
{"formula": "Cs3RbNp2Te6", "space_group": "C2/m", "property": "electric field gradients and quadrupole couplings", "method": {"name": "r²SCAN+rVV10", "program": "dft", "known_error": "In our tests on 74 crystals, none a known magnet or with a U, 83 quadrupole couplings lay typically 10% from the measured ones, but small ones can be far off, and in four salts with nearly degenerate d orbitals Fe's Mössbauer splittings were mostly 1.6 to 3 times too large."}, "notes": ["The gradients are for atoms at rest. Vzz is the tensor's principal value of largest size. A coupling is the size of eQVzz/h, for the isotope's tabulated quadrupole moment Q (Stone, IAEA, INDC(NDS)-0833, 2021). A site's number counts its element's sites in the structure's order.", "Spin–orbit coupling is left out, which can move the gradients at and beside Np and Te. In our tests it moved some heavy elements' by next to nothing, and Bi's in Bi₂Se₃ by over half.", "The gradients are those of the magnetic state, whose order, uneven filling of the orbitals or slight distortion can give a site a gradient or an asymmetry that the structure's symmetry forbids. Where it makes a site's atoms differ, the largest is given. An NQR line leaves out the hyperfine field of that order, which would split it.", "The remaining notes are on the crystal's structure and ground state.", "A partly filled 5f shell has several states in r²SCAN, and a calculation can end in one that is up to 0.1 eV per atom above the lowest, with another gap and another ranking of the magnetic orders.", "The ground state's moments on neptunium are the spins alone, without the orbital moments that spin–orbit coupling brings. The real moments on neptunium, and their order, may be quite different, or they may vanish.", "With moments on an open 5f shell, the gap in r²SCAN+rVV10 was typically one to two thirds of HSE06's in our tests, both without spin–orbit coupling, which may narrow them.", "With spin–orbit coupling a gap in r²SCAN+rVV10 is usually too narrow, so it needn't be nearer the real one than the gap without.", "r²SCAN+rVV10 can choose the wrong magnetic order, or give one to a crystal that really has none."], "caution": "Some of these results are doubtful; see the notes after them.", "values": {"sites": {"Cs1": {"Vzz_1e21_V_per_m2": 11.9, "asymmetry": 0.92, "isotope": "133Cs", "quadrupole_coupling_size_MHz": 0.987, "highest_NQR_line_MHz": 0.192}, "Cs2": {"Vzz_1e21_V_per_m2": 6.72, "asymmetry": 0.88, "isotope": "133Cs", "quadrupole_coupling_size_MHz": 0.558, "highest_NQR_line_MHz": 0.11}, "Rb": {"Vzz_1e21_V_per_m2": 4.11, "asymmetry": 0.84, "Vzz_axis": "at 78° to its shortest bond (to Te)", "isotope": "87Rb", "quadrupole_coupling_size_MHz": 13.3, "highest_NQR_line_MHz": 7.37}, "Np": {"Vzz_1e21_V_per_m2": null}, "Te1": {"Vzz_1e21_V_per_m2": -4.98, "asymmetry": 0.77}, "Te2": {"Vzz_1e21_V_per_m2": -2.75, "asymmetry": 0.58}, "Te3": {"Vzz_1e21_V_per_m2": 4.82, "asymmetry": 0.2}}}, "structure": {"cell": {"a": 22.111, "b": 4.653, "c": 10.509, "beta": 107.94}, "sites": [["Cs", "2a", 0, 0, 0], ["Cs", "4i", 0.3485, 0, 0.667], ["Rb", "2c", 0, 0, 0.5], ["Np", "4i", 0.3282, 0, 0.1635], ["Te", "4i", 0.1752, 0, 0.644], ["Te", "4i", 0.1803, 0, 0.0467], ["Te", "4i", 0.4664, 0, 0.2362]], "relaxed_in": "r²SCAN+rVV10", "starting_structure": "a calculated one from the Alexandria database"}, "ground_state": {"method": "r²SCAN+rVV10", "program": "dft", "energy_above_hull_meV_per_atom": 61, "magnetic_order": "antiferromagnetic"}, "notes_on_the_results": {"notes": ["In 10²¹ V/m², Vzz comes out as −8.82 (asymmetry 0.81) at Np. That isn't given as a value, since the f shell may be partly filled, and this calculation can't be relied on for which of its orbitals are filled.", "Where the asymmetry is near 1, Vzz's sign and axis say little.", "The remaining notes are on the crystal's structure and ground state.", "Against the structure on which the magnetic orders were first compared, the lowest one's relaxation strains the crystal by up to 1.3%.", "The ground state's band edges weren't searched for again with spin–orbit coupling, so its gap with that may be too wide."]}, "run_times": {"this_property": ["r²SCAN+rVV10 single point with electric field gradients (24 atoms, 96 k-points, spin-polarised): 13 min on 16 vCPUs (Intel Xeon)."]}}